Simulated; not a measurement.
{"formula": "CaLa3In12", "space_group": "P4/mmm", "property": "plasma frequency and Fermi velocity", "method": {"name": "r²SCAN", "program": "The DFT code and BoltzTraP2 26.3.1", "known_error": "In our tests on 28 metals, its plasma frequencies missed the measured ones by 13% in the median and were mostly too high, most of all in the magnets Fe and FeSn, at 1.7 and 2.6 times the measured."}, "notes": ["BoltzTraP2 interpolated the bands from 5887 irreducible k-points. The sums over the Fermi surface are at 300 K, without spin–orbit coupling. The plasma frequency is Drude's, unscreened. All electrons are taken to have one mean free path λ, which isn't calculated. Correlations that make electrons heavier are left out."], "values": {"plasma_frequency_eV": 5.28, "rms_fermi_velocity_1e5_m_per_s": 7.27, "resistivity_times_mean_free_path_1e-16_ohm_m2": 14.0, "lowest_plasma_frequency_eV": 5.06, "highest_plasma_frequency_eV": 5.38, "resistivity_times_mean_free_path_along_best_axis_1e-16_ohm_m2": 13.5, "resistivity_times_mean_free_path_along_worst_axis_1e-16_ohm_m2": 15.0}, "structure": {"cell": {"a": 4.75, "c": 18.987}, "sites": [["Ca", "1a", 0, 0, 0], ["La", "1b", 0, 0, 0.5], ["La", "2g", 0, 0, 0.2476], ["In", "1c", 0.5, 0.5, 0], ["In", "1d", 0.5, 0.5, 0.5], ["In", "2h", 0.5, 0.5, 0.2511], ["In", "4i", 0, 0.5, 0.1207], ["In", "4i", 0, 0.5, 0.374]], "relaxed_in": "r²SCAN", "starting_structure": "a calculated one from the Alexandria database"}, "ground_state": {"method": "r²SCAN", "program": "dft", "energy_above_hull_meV_per_atom": 21, "magnetic_order": "none"}, "notes_on_the_results": {"notes": ["The plasma frequency is 5.38 eV in the ab plane and 5.06 along c, with a root mean square of 5.28. On their own k-mesh, these sums have 0.54 states per eV and atom at the Fermi level.", "The resistivity times λ is 13.5 × 10⁻¹⁶ Ω m² in the ab plane and 15.0 along c, with a harmonic mean of 14.0."]}, "run_times": {"this_property": ["r²SCAN single point with band energies, 17 runs (16 atoms, 144 k-points): from 13 s (bands at 30 k-points) to 2.1 min (bands at 1,472 k-points) on 16 vCPUs (AMD EPYC), summing to 21 min.", "BoltzTraP2, band interpolation and Boltzmann transport, 6 runs (16 atoms, 9 bands): from 6 s (30 irreducible k-points) to 40 s (2,205 irreducible k-points) on 4 vCPUs (Intel Xeon), summing to 86 s.", "BoltzTraP2, band interpolation and Boltzmann transport (16 atoms, 9 bands, 5,887 irreducible k-points): 4.9 min on 32 vCPUs (AMD EPYC).", "Together these used 8.2 vCPU-hours."]}}